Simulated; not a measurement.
{"formula": "K2ZrF6", "space_group": "C2/c", "property": "large polarons", "method": {"name": "r²SCAN, by Fröhlich's model and Feynman's solution of it, from the band masses, the Born charges and the vibrations at Γ", "program": "dft", "known_error": "In our tests on six simple semiconductors and halides, the electrons' coupling lay within 20% of the value that follows from measurements in five (listed by Devreese, arXiv:cond-mat/0004497) and was half of it in CuCl (whose measured phonon we took from memory), and holes, edges of d or f bands and compounds of Pb, Bi or Po weren't tested."}, "notes": ["Masses are in electron masses, at the polar phonons' energy from each band edge, and α is the Fröhlich coupling. The model leaves out short-range forces, which can trap a carrier whatever its α.", "Here k is in the reciprocal vectors of the cell that is given.", "The remaining notes are on the crystal's structure and ground state.", "The gap of a halide in r²SCAN is typically 25 to 35% too narrow, by our tests."], "values": {"electron_frohlich_coupling": 16.9, "electron_polaron_binding_meV": null, "electron_polaron_mass_m_e": null, "hole_frohlich_coupling": null, "hole_polaron_binding_meV": null, "hole_polaron_mass_m_e": null, "mean_longitudinal_polar_phonon_meV": 44}, "structure": {"cell": {"a": 6.554, "b": 11.377, "c": 6.937, "beta": 90.96}, "sites": [["K", "8f", 0.0235, 0.157, 0.0031], ["Zr", "4e", 0, 0.4529, 0.25], ["F", "8f", 0.039, 0.4004, 0.9546], ["F", "8f", 0.1909, 0.307, 0.2796], ["F", "8f", 0.209, 0.015, 0.2851]], "relaxed_in": "r²SCAN", "starting_structure": "a measured one from the Crystallography Open Database"}, "ground_state": {"method": "r²SCAN", "program": "dft", "energy_above_hull_meV_per_atom": 0, "magnetic_order": "none"}, "notes_on_the_results": {"notes": ["ε∞ is 2.25 and ε₀ is 8.06, and 1/ε∞ − 1/ε₀, as a mean over directions, is 0.317. The longitudinal polar modes that screen most lie between 22 and 68 meV. One mean stands for them only roughly.", "Electrons, at Γ: the conductivity mass is 7.8, and α uses ⟨√m⟩² = 8.4. Summed over the polar modes, α is 16.87, and with a mean phonon of 43 meV the length √(ħ/2mω) is 3.2 Å. The polaron is bound by 1420 meV, and its mass is 17000. With the band's anisotropy, the coupling adds to the polaron's mass, to first order, as α = 23.33 would in a round band. By direction and band, the masses run from about 2.6 to 23 or more, so one mass stands for them only roughly. The polaron's binding and mass count as no value, since so strongly coupled a carrier may well trap itself and hop, which a large polaron's model doesn't describe. Many carriers would lie further from the edge than the band was followed, so the conductivity mass and the polaron's mass are rough. At the zone-boundary point k = (0, 1, 0) the conduction bands are within 0.05 eV of this edge, so these carriers' values are rough.", "Holes, at the zone-boundary point k = (0, 1, 0): by our interpolation, one of their bands is flat, or curves the other way, in some direction, so no mass is given, and the model isn't applied.", "Each band within 0.12 eV of an edge is calculated out to 0.4 Å⁻¹ from it, and interpolated smoothly between the calculated directions. The conductivity mass is from the carriers' mean squared speed in those bands, by Boltzmann's weights. Their kT is set to two fifths of the phonons' energy, so that a parabolic band's current would be carried at that energy.", "For the coupling and the range of masses, a band is taken as a parabola in each direction, which understates α and the polaron's mass where it flattens further out. Where it doesn't reach the phonons' energy, the parabola is fitted where it comes nearest to that, and is rough. In the coupling, a split-off band counts by its Boltzmann factor at 300 K, or is left out if it's over 0.04 eV away and flat in some direction. A polaron's mass is the conductivity mass times the factor that Feynman's whole solution gives for the ellipsoid that best fits its band."]}, "run_times": {"this_property": ["r²SCAN DFPT Γ-point phonons, permittivity and Born charges with their ground state (18 atoms, 36 k-points, further k-points of its own for the field's response): 32 s on 16 vCPUs (AMD EPYC).", "r²SCAN single point with band energies, 2 runs (18 atoms, 36 k-points, bands at 105 k-points): 10 to 11 s each on 16 vCPUs (AMD EPYC).", "Together these used 14 vCPU-minutes."]}}